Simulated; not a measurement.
{"formula": "TaNi3", "space_group": "I4/mmm", "property": "pair of antisites", "of": {"defect": "Ni and Ta on each other's sites", "charge": 0}, "method": {"name": "r²SCAN supercell, relaxed in a fixed cell", "program": "dft", "known_error": "It wasn't checked against measurement; in seven tests a larger cell changed it by up to 0.34 eV, and may change it by more where the two atoms aren't neighbours or leave their sites."}, "notes": ["Two nearby atoms of unlike elements, from among Ni and Ta, were exchanged in a supercell of 64 atoms that repeats every 10.2 Å, and all atoms were relaxed in the fixed cell.", "An element's sites are numbered in the order in which the structure lists them.", "The values leave out spin–orbit coupling."], "structure": {"cell": {"a": 3.599, "c": 7.416}, "sites": [["Ta", "2a", 0, 0, 0], ["Ni", "2b", 0, 0, 0.5], ["Ni", "4d", 0, 0.5, 0.25]], "relaxed_in": "r²SCAN", "starting_structure": "a measured one from the Crystallography Open Database"}, "values": {"energy_to_exchange_two_nearby_atoms_eV": 2.78}, "ground_state": {"method": "r²SCAN", "program": "dft", "energy_above_hull_meV_per_atom": 0, "magnetic_order": "none"}, "notes_on_the_results": {"notes": ["The cheapest pair is Ni2–Ta (2.58 Å), whose exchange takes 2.78 eV.", "The mean distance to the atoms that were nearest to each site goes from 2.57 to 2.62 Å with Ta on Ni2's site (3 Ta and 9 Ni, which end at 2.44 to 2.85 Å) and from 2.57 to 2.55 Å with Ni on Ta's site (11 Ni and 1 Ta, which end at 2.44 to 2.71 Å).", "The exchanged atoms' moments: Ni +0.5 μB, against +0.0 on its own site. Each is counted in a sphere whose size follows the atom's shortest bond, so part of a change can come from that. It has a moment of 0.88 μB.", "A learned potential (PET-OMat) gave DFT its first guesses, and found no other low minimum by pushing the atoms around this pair, leaving aside any in which it goes back. Also relaxed: Ni1–Ta (2.54 Å), 0.22 eV higher."]}, "run_times": {"this_property": ["The learned potential PET-OMat, relaxations of a supercell with an antisite pair (64 atoms, 2 defect positions): 27 s on 16 vCPUs (AMD EPYC).", "r²SCAN relaxation in a fixed cell, 5 runs (64 atoms, 3×3×3 k-mesh, 4 steps): from 58 s to 3.5 min (spin-polarised) on 16 vCPUs (AMD EPYC), summing to 9.8 min.", "r²SCAN single point, 2 runs (64 atoms, 3×3×3 k-mesh, spin-polarised): 1.7 to 2.7 min each on 16 vCPUs (AMD EPYC).", "r²SCAN single point, 2 runs (4 atoms): 4 s (432 k-points) and 8 s (3,200 k-points) on 4 vCPUs (AMD EPYC).", "r²SCAN single point (64 atoms, 200 k-points, spin-polarised): 5.2 min on 32 vCPUs (AMD EPYC).", "Together these used 6.7 vCPU-hours.", "Its runs, timed or not, include those on the perfect crystal."]}}